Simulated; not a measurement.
{"formula": "Rh3CuB2", "space_group": "Ibam", "property": "orbital make-up of the electronic states", "method": {"name": "r²SCAN, with Löwdin's projections of the states", "program": "our DFT code", "known_error": "In our tests on 61 crystals, our DFT code and VASP agreed within 0.05 eV on a centre and 1 point on a share nine times in ten, but another choice of orbitals often changes a share by 10 to 60% of itself, and typically moves a centre by 0.1 eV, or by 0.3 for an early metal's d and 0.7 for a metal's p."}, "notes": ["Our DFT code projects the states on free atoms' orbitals, made orthogonal by Löwdin's method, and our own script averages over energy, so counts and shares are approximate.", "A shell's centre is the mean energy of the middle 80% of its filled states, over all its element's atoms, and its marks are the means around their 10% and 90% points. Its count includes its share of the bonds, so a formally empty shell has one too.", "Energies are from the Fermi level, and states are counted down to −12 eV, or −17 for B 2p. A shell may have gaps between its marks, so its centre is a mean and needn't be a level. Weight in a distant band can pull a mark far out, and the centre too.", "Densities of states are of both spins, and are converged to about 5%, except beside narrow peaks and in dips. Those at the Fermi level are averaged over about 0.1 eV, so beside a steep edge they take in its tail.", "The rest of the states lies in shells that aren't named, such as most elements' outer s, or in no orbital, as between the atoms. Most metals' empty p shells aren't projected on, so their neighbours' counts and shares take in part of that weight."], "structure": {"cell": {"a": 5.094, "b": 9.965, "c": 5.422}, "sites": [["Rh", "4a", 0, 0, 0.25], ["Rh", "8g", 0, 0.278, 0.25], ["Cu", "4d", 0.5, 0, 0], ["B", "8j", 0.1913, 0.1439, 0]], "relaxed_in": "r²SCAN", "starting_structure": "a calculated one from the Alexandria database"}, "values": {"filled_shells": {"Rh 4d": {"electrons_per_atom": 8.2, "centre_eV": -3.08, "lower_mark_eV": -6.1, "upper_mark_eV": -0.8}, "Cu 3d": {"electrons_per_atom": 9.7, "centre_eV": -2.93, "lower_mark_eV": -4.5, "upper_mark_eV": -1.5}, "B 2p": {"electrons_per_atom": 2.4, "centre_eV": -4.56, "lower_mark_eV": -6.3, "upper_mark_eV": -1.8}}, "states_at_the_fermi_level_per_eV_per_atom": 0.44, "mean_states_per_eV_per_atom_in_ranges_from_the_fermi_level": {"−1.5 to 0 eV": 0.9, "−0.3 to 0 eV": 0.58, "0 to 0.3 eV": 0.38, "0 to 1.5 eV": 0.31}, "shares_at_the_fermi_level_percent": {"Rh 4d": 72, "B 2p": 9, "Cu 3d": 6, "the rest": 14}, "states_at_the_fermi_level_per_eV_per_atom_of_its_element": {"Rh 4d": 0.63, "Cu 3d": 0.16, "B 2p": 0.12}}, "ground_state": {"method": "r²SCAN", "program": "our DFT code", "energy_above_hull_meV_per_atom": 31, "magnetic_order": "none"}, "notes_on_the_results": {"notes": ["Within 1.5 eV of the Fermi level the density of states, per eV and atom and averaged over about 0.1 eV, is highest (1.57) at −1.35 eV. Within 1.5 eV of the Fermi level it is lowest (0.19) at the upper end of that range."]}, "run_times": {"this_property": ["Our DFT code, r²SCAN single point with density of states (12 atoms, 8×8×8 k-mesh, 15×15×15 k-mesh for the density of states): 28 s on 16 vCPUs (AMD EPYC)."]}}